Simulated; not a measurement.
{"formula": "WMo2S6", "space_group": "P-6m2", "property": "relaxed structure and formation energy", "method": {"name": "r²SCAN+rVV10", "program": "dft", "known_error": "On layered crystals in our tests, it missed measured formation enthalpies by 0.08 eV per atom and volumes by 1.9% on average. Its competing phases and elements may have used any of our builds. Put on one zero, their energies agreed within 0.13 meV per atom in nine of ten, but about one magnetic run in fifty ended in another state."}, "notes": ["A learned potential took the relaxation's first steps, and DFT finished it. No distortion of lower symmetry was looked for, except any that an order of spins or orbitals brings, so the crystal may be unstable against one.", "The values with spin–orbit coupling rest on a further run, with no atom moved. All the others leave it out.", "The hull is built from a list of measured and predicted phases of these elements, in the same method. Most of those were relaxed by a learned potential and then loosely by DFT, which in a few left the potential's cell as it was.", "In our tests the cohesive energies of 22 transition metals missed by 0.4 eV per atom on average, and a compound carries its elements' errors in proportion.", "A label such as S1 counts that element's sites, in the structure's order.", "Through its 6 S, W shares edges with 6 W. Through its 6 S, Mo shares edges with 6 Mo.", "The formation energy is relative to bcc W, bcc Mo and orthorhombic S₈."], "caution": "Some of these results are doubtful; see the notes after them.", "structure": {"cell": {"a": 3.171, "c": 19.269}, "sites": [["W", "1a", 0, 0, 0], ["Mo", "2h", "1/3", "2/3", 0.3234], ["S", "2g", 0, 0, 0.2427], ["S", "2g", 0, 0, 0.4042], ["S", "2h", "1/3", "2/3", 0.0811]], "relaxed_in": "r²SCAN+rVV10", "before_relaxation": {"source": "a calculated one from the Alexandria database", "space_group": "P-6m2", "cell": {"a": 3.19, "c": 21.64}, "sites": [["W", "1a", 0, 0, 0], ["Mo", "2h", "1/3", "2/3", 0.323], ["S", "2g", 0, 0, 0.2507], ["S", "2g", 0, 0, 0.3954], ["S", "2h", "1/3", "2/3", 0.0726]]}}, "values": {"formation_energy_eV_per_atom": -0.958, "energy_above_hull_meV_per_atom": 8, "cohesive_energy_eV_per_atom": 5.28, "band_gap_eV": 1.05, "gap_is_direct": false, "least_direct_gap_eV": 1.6, "density_g_per_cm3": 5.62, "volume_Å3_per_atom": 18.65, "magnetic_order": "none", "formation_energy_with_spin_orbit_eV_per_atom": -0.949, "band_gap_with_spin_orbit_eV": 1.04, "least_direct_gap_with_spin_orbit_eV": 1.38, "dimensions_of_bonding": 2, "is_polar": false, "nearest_neighbours_Å": {"Mo–S": 2.4, "W–S": 2.41}, "neighbours": {"W": "6 S at 2.41 Å and 6 W at 3.17 Å [WS₆ trigonal prism]", "Mo": "6 S at 2.40 Å and 6 Mo at 3.17 Å [MoS₆ trigonal prism]", "S1": "3 Mo at 2.40 Å", "S2": "3 Mo at 2.40 Å", "S3": "3 W at 2.41 Å"}, "lowest_mixture_of_other_formulas": [{"formula": "MoS2", "space_group": "P6_3/mmc", "share_of_atoms": 0.667, "formation_energy_eV_per_atom": -0.991, "structure_is_from": "the Materials Project"}, {"formula": "WS2", "space_group": "P6_3/mmc", "share_of_atoms": 0.333, "formation_energy_eV_per_atom": -0.916, "structure_is_from": "the Materials Project"}], "energy_above_that_mixture_meV_per_atom": 8}, "notes_on_the_results": {"notes": ["In a separate calculation of its elastic constants at 0 K, a strain lowered the structure's energy, so it came out mechanically unstable. These values are for it undistorted.", "The strongest bonds, judged by their lengths, form layers, and the shortest contact between those is S–S at 3.61 Å.", "Another structure of this formula, one from the Materials Project in space group P3m1, lies 15 meV per atom above the crystal.", "No moments survive from a start with parallel spins.", "The band gap is indirect, from A to K. The least direct gap lies at H.", "At its size, the gap in r²SCAN+rVV10 is typically 20 to 40% too narrow, by our tests, and can be under half the real one."]}, "run_times": {"relaxation_and_ground_state": ["The learned potential PET-MAD, first guess at the structure, which DFT may not use (9 atoms): 12 s on 4 vCPUs (Intel Xeon).", "r²SCAN+rVV10 single point, 2 runs (9 atoms): 7 s (36 k-points) and 16 s (98 k-points, spin-polarised) on 4 vCPUs (AMD EPYC).", "r²SCAN+rVV10 relaxation (9 atoms, 98 k-points, 8 steps): 32 s on 4 vCPUs (AMD EPYC).", "r²SCAN+rVV10 relaxation (9 atoms, 288 k-points, 2 steps): 5 s on 16 vCPUs (AMD EPYC).", "r²SCAN+rVV10 single point with band energies, 3 runs (9 atoms, 98 k-points): from 8 s (bands at 12 k-points) to 24 s (bands at 67 k-points) on 4 vCPUs (AMD EPYC), summing to 43 s.", "r²SCAN+rVV10+SOC single point with band energies (9 atoms, 36 k-points, bands at 11 k-points): 13 s on 4 vCPUs (AMD EPYC).", "Together these used 9.5 vCPU-minutes."]}}